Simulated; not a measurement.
{"formula": "Cs3NaPu2Br9", "space_group": "P-3m1", "property": "electric field gradients and quadrupole couplings", "method": {"name": "r²SCAN+U (U = 1 eV on Pu)", "program": "dft", "known_error": "In our tests on 74 crystals, none a known magnet or with a U, 83 quadrupole couplings lay typically 10% from the measured ones, but small ones can be far off, and in four salts with nearly degenerate d orbitals Fe's Mössbauer splittings were mostly 1.6 to 3 times too large."}, "notes": ["The gradients are for atoms at rest. Vzz is the tensor's principal value of largest size. A coupling is the size of eQVzz/h, for the isotope's tabulated quadrupole moment Q (Stone, IAEA, INDC(NDS)-0833, 2021). A site's number counts its element's sites in the structure's order.", "Spin–orbit coupling is left out, which can move the gradients at and beside Pu. In our tests it moved some heavy elements' by next to nothing, and Bi's in Bi₂Se₃ by over half.", "The remaining notes are on the crystal's structure and ground state.", "In our tests, r²SCAN+U put plutonium's dihalides, Pu₂Cl₅ and Pu₂Br₅ 40 to 110 meV per atom below mixtures of the metal and the trihalide. That is doubtful, since a study of the phase diagram of Pu and PuCl₃ found no lower chloride (Los Alamos report LADC-5728).", "The ground state's moments on plutonium are the spins alone, without the orbital moments that spin–orbit coupling brings. The real moments on plutonium, and their order, may be quite different, and in many such metals they vanish.", "r²SCAN+U can choose the wrong magnetic order, or give one to a crystal that really has none."], "caution": "Some of these results are doubtful; see the notes after them.", "structure": {"cell": {"a": 8.216, "c": 10.096}, "sites": [["Cs", "1a", 0, 0, 0], ["Cs", "2d", "1/3", "2/3", 0.3496], ["Na", "1b", 0, 0, 0.5], ["Pu", "2d", "1/3", "2/3", 0.8233], ["Br", "3e", 0.5, 0, 0], ["Br", "6i", 0.1643, 0.8357, 0.6675]], "relaxed_in": "r²SCAN+U (U = 1 eV on Pu)", "starting_structure": "a calculated one from the Alexandria database"}, "values": {"sites": {"Cs1": {"Vzz_1e21_V_per_m2": -1.57, "asymmetry": 0.06, "isotope": "133Cs", "quadrupole_coupling_size_MHz": 0.13, "highest_NQR_line_MHz": 0.028}, "Cs2": {"Vzz_1e21_V_per_m2": 0.87, "asymmetry": 0.34, "isotope": "133Cs", "quadrupole_coupling_size_MHz": 0.072, "highest_NQR_line_MHz": 0.015}, "Na": {"Vzz_1e21_V_per_m2": -0.05, "asymmetry": 0.87, "isotope": "23Na", "quadrupole_coupling_size_MHz": 0.132, "highest_NQR_line_MHz": 0.074}, "Pu": {"Vzz_1e21_V_per_m2": null}, "Br1": {"Vzz_1e21_V_per_m2": 9.89, "asymmetry": 0.03, "Vzz_axis": "towards a neighbouring Pu", "isotope": "79Br", "quadrupole_coupling_size_MHz": 73.9, "highest_NQR_line_MHz": 36.9}, "Br2": {"Vzz_1e21_V_per_m2": 5.91, "asymmetry": 0.1, "Vzz_axis": "along its bonds to Na and Pu", "isotope": "79Br", "quadrupole_coupling_size_MHz": 44.1, "highest_NQR_line_MHz": 22.1}}}, "ground_state": {"method": "r²SCAN+U", "program": "dft", "energy_above_hull_meV_per_atom": 0, "magnetic_order": "ferromagnetic", "kind_of_order_is_decided_in_this_method": false}, "notes_on_the_results": {"notes": ["In 10²¹ V/m², Vzz comes out as +8.08 (asymmetry 0.96) at Pu. That isn't given as a value, since the f shell may be partly filled, and this calculation can't be relied on for which of its orbitals are filled.", "By Löwdin's projections, Br1's p orbital along the axis of Vzz holds 1.72 electrons, and the two across it 1.83 each on average; Br2's p orbital along the axis of Vzz holds 1.78 electrons, and the two across it 1.84 each on average. These counts move charge from anions to cations, so they compare only between sites with like neighbours, and to about 0.03 electron. In our tests an imbalance of under 0.2 electron followed the gradient poorly.", "At Cs1, Cs2 and Na, a coarser mesh of k-points may change the gradient by up to a quarter, or by 0.04 × 10²¹ V/m² where it is small.", "The gradients are those of the magnetic state, whose order, uneven filling of the orbitals or slight distortion can give a site a gradient or an asymmetry that the structure's symmetry forbids. Where it makes a site's atoms differ, the largest is given. Vzz runs from +8.28 to +9.89 at Br1 and from +5.03 to +5.91 at Br2. An NQR line leaves out the hyperfine field of that order, which would split it.", "Where the asymmetry is near 1, Vzz's sign and axis say little.", "The remaining notes are on the crystal's structure and ground state.", "The lowest calculated mixture of competing phases rests on the fitted energy of Pu, with which that metal's compounds can be off by 1 eV for each of its atoms. Alloys and other metal-rich compounds of Pu are left out in r²SCAN+U, and one of them might lower the mixture.", "The magnetic order is undecided, since the lowest states are too close to rank with confidence.", "An order of the f orbitals strains the crystal by up to 0.4% and shifts atoms by up to 0.03 Å, which is averaged out in the structure that is given.", "The electrons with a U may settle in several states, and this is the lowest that a search found in this cell.", "The ground state's Fermi level lies about 0.1 eV above a gap of about 0.9 eV, with 1 electron between them for every 15 atoms, and about 0.1 eV below a gap of about 0.6 eV, with 1 hole between them for every 15 atoms.", "The crystal comes out as a metal with its U, which suits insulators: a U favours moments, and an order of charges or orbitals that would open a gap can be missed."]}, "run_times": {"this_property": ["r²SCAN+U single point with electric field gradients, 2 runs (15 atoms, spin-polarised): 84 s (144 k-points) and 2.6 min (360 k-points) on 16 vCPUs (AMD EPYC).", "r²SCAN+U single point (15 atoms, 144 k-points, spin-polarised): 2.1 min on 16 vCPUs (Intel Xeon).", "Together these used 98 vCPU-minutes."]}}